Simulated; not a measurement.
{"formula": "As2Se3", "space_group": "R-3m", "property": "dielectric response", "method": {"name": "r²SCAN perturbation theory for the field, and r²SCAN+rVV10 finite displacements for the vibrations, at 0 K", "program": "dft", "known_error": "In our tests against measurements, in r²SCAN, electronic permittivities of main-group and closed-shell compounds were typically 4% too high (65 crystals)."}, "notes": ["In our tests on crystals that have gaps under 1.5 eV and no Pb or Bi, the electronic permittivity was up to 40% off.", "The indices and the reflectance, at normal incidence, hold well below the gap and above the vibrations, and the polarisability is by Clausius and Mossotti's relation. A single permittivity is a mean over directions, and the single index and the reflectance follow from the mean electronic permittivity. The principal indices are listed lowest first, and the birefringence is their spread.", "Tensors have x along a and y in the plane of a and b, and a Born tensor is that of the atom at its site's listed position, with a row for each direction of the field. An element's sites are numbered in the structure's order.", "The listed frequencies are harmonic, at Γ and transverse, with each degenerate set given once. Stability away from Γ wasn't calculated."], "caution": "Some of these results are doubtful; see the notes after them.", "values": {"static_permittivity": null, "electronic_permittivity": 27.8, "ionic_permittivity": null, "refractive_index": 5.27, "principal_refractive_indices": [3.921, 5.835, 5.835], "birefringence": 1.914, "reflectance_below_the_gap": 0.464, "electronic_polarisability_Å3_per_formula_unit": 24.8, "static_permittivity_tensor": null, "electronic_permittivity_tensor": [[34.0, 0, 0], [0, 34.0, 0], [0, 0, 15.4]], "born_charges_e": [{"site": "As", "mean": 6.38, "tensor": [[8.49, 0, 0], [0, 8.49, 0], [0, 0, 2.16]]}, {"site": "Se1", "mean": -4.99, "tensor": [[-5.96, 0, 0], [0, -5.96, 0], [0, 0, -3.05]]}, {"site": "Se2", "mean": -3.88, "tensor": [[-5.51, 0, 0], [0, -5.51, 0], [0, 0, -0.63]]}], "infrared_active_frequencies_cm-1": [22, 148, 163, 227], "permittivity_that_each_adds": null, "other_optical_frequencies_cm-1": [63, 102, 152, 256], "highest_polar_longitudinal_frequency_cm-1": 237}, "measured": ["Measured on As2Se3 (phase not stated): electronic permittivity 8.8 (along c, 300 K).", "Measured on As2Se3 (phase not stated): electronic permittivity 10.5 (along a, 300 K).", "Measured on As2Se3 (amorphous): refractive index 2.83 (at 1550 nm, annealed glass).", "Measured on As2Se3 (amorphous): refractive index 2.9 (at 1060 nm, 298 K).", "Measured on As2Se3 (amorphous): refractive index 2.7 (glass)."], "structure": {"cell": {"a": 3.772, "c": 28.113}, "sites": [["As", "6c", 0, 0, 0.3956], ["Se", "3a", 0, 0, 0], ["Se", "6c", 0, 0, 0.2193]], "relaxed_in": "r²SCAN+rVV10", "starting_structure": "a calculated one from the Open Quantum Materials Database"}, "ground_state": {"method": "r²SCAN+rVV10", "program": "dft", "energy_above_hull_meV_per_atom": 36, "magnetic_order": "none"}, "notes_on_the_results": {"notes": ["The least direct gap is only 0.57 eV in r²SCAN, whose gaps are usually too narrow, so the electronic permittivity and the figures that follow from it may be too large. In our tests r²SCAN's ε∞ was 7% above measurement in GaAs, but 29% in Cu₂O, whose band edge has d states.", "The static permittivity is too unsure to count as a result. It rests on a polar vibration so soft, at 22 cm⁻¹, that a small error in the forces would change it by more than a fifth. As calculated, the static permittivity would be 2829 in the plane of a and b and 18.2 along c, with a mean of 1892. The polar vibrations' mean frequency, weighted by what each adds and taken over inverse squares, is only roughly 22 cm⁻¹.", "The lowest optical vibration's kinetic energy is 61% As and 39% Se, and the highest one's 63% As and 37% Se.", "The structure's symmetry forbids piezoelectricity.", "The remaining notes are on the crystal's structure and ground state.", "The crystal lies 36 meV per atom above another structure of this formula, a measured one (COD 9011471) in space group P2_1/c.", "At its size, the gap in r²SCAN+rVV10 is typically 20 to 40% too narrow, by our tests, and can be under half the real one."]}, "run_times": {"this_property": ["r²SCAN+rVV10 finite-difference Γ-point phonons with their ground state, 2 runs (5 atoms): 25 s (432 k-points) and 68 s (1,728 k-points) on 16 vCPUs (AMD EPYC).", "r²SCAN DFPT permittivity and Born charges with their ground state (5 atoms, 432 k-points, further k-points of its own for the field's response): 84 s on 16 vCPUs (Intel Xeon).", "Together these used 47 vCPU-minutes."]}}